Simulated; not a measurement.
{"formula": "NdAuGe", "space_group": "P6_3mc", "property": "Seebeck coefficient against doping and temperature", "of": {"carriers": "electrons"}, "method": {"name": "Boltzmann equation at a constant relaxation time, on r²SCAN's bands with spin–orbit coupling", "program": "VASP 6.6.1 and BoltzTraP2 26.3.1", "known_error": "In our tests on six undoped semimetals at 300 K, it had the wrong sign in four, and missed the measured coefficients by 9 to 177 μV/K. In later tests with our DFT code on ScAs and WSi₂, whose bands overlap by over 1 eV, it had the right signs, and missed their small coefficients by up to 7 μV/K. Our only test on a doped crystal whose bands overlap by over 0.1 eV in r²SCAN was Cu₃SbSe₄, which is really a semiconductor, and there it missed measured coefficients by up to 340 μV/K."}, "notes": ["The bands are VASP's, with its own PAW files, since our DFT code can't give spin–orbit coupling with the PAW files that we made to hold 4f in the core. So their gap without the coupling can differ from the ground state's.", "Each mass is that of one parabolic band with as many electrons and the same conductivity or Seebeck coefficient. Those are of the electrons alone, and count the undoped crystal's own among them.", "The values without an axis are for grains of all orientations side by side.", "While one sign of carrier conducts, the coefficient depends on how the relaxation time changes with energy, and not on its length. The second set of values has scattering in proportion to the density of states, which in doped crystals missed measurements by more, nearly always falling short, and sometimes had the wrong sign. Among undoped semimetals it had the measured sign in CoSi, NbP, NbAs, TaAs and ScAs, but on r²SCAN's bands not in Fe₂VAl.", "Doping only moves the Fermi level in the static crystal's bands, which is crude at 10²¹ per cm³. Phonon drag and polarons are left out, and whether the crystal can be so doped or so heated isn't calculated.", "The remaining notes are on the crystal's structure and ground state.", "Nd is calculated as trivalent, with its 4f electrons held in the core, so their moment and levels are left out. Its PAW file is pslibrary's, regenerated with an added f projector that was set by agreement with VASP.", "The ground state's values with spin–orbit coupling are our DFT code's without it, plus the changes that VASP finds in r²SCAN, since our DFT code can't add it with our PAW files that hold 4f electrons in the core."], "caution": "Some of these results are doubtful; see the notes after them.", "values": {"net_doping_per_cm3": [1e+18, 1e+19, 1e+20, 1e+21], "seebeck_coefficient_microvolt_per_K": {"300 K": [-9, -9, -10, -13], "600 K": [-13, -13, -14, -24], "900 K": [-14, -14, -15, -28]}, "seebeck_coefficient_with_scattering_by_density_of_states_microvolt_per_K": {"300 K": [50, 49, 45, 31], "600 K": [94, 94, 95, 87], "900 K": [84, 84, 87, 102]}, "seebeck_coefficient_by_axis_microvolt_per_K": {"a": {"300 K": [-6, -6, -6, -5], "600 K": [-4, -4, -5, -8], "900 K": [0, 0, -1, -7]}, "c": {"300 K": [-28, -28, -30, -47], "600 K": [-57, -57, -61, -83], "900 K": [-78, -78, -81, -101]}}, "conductivity_over_relaxation_time_1e18_per_ohm_m_s": {"300 K": [83, 83, 84, 93], "600 K": [85, 85, 86, 93], "900 K": [88, 88, 89, 95]}, "conductivity_over_relaxation_time_by_axis_1e18_per_ohm_m_s": {"a": {"300 K": [110, 110, 110, 110], "600 K": [110, 110, 110, 110], "900 K": [110, 110, 110, 110]}, "c": {"300 K": [39, 39, 40, 55], "600 K": [43, 43, 44, 59], "900 K": [47, 47, 49, 63]}}, "undoped_seebeck_coefficient_microvolt_per_K": {"300 K": -9, "600 K": -13, "900 K": -14}, "undoped_seebeck_coefficient_with_scattering_by_density_of_states_microvolt_per_K": {"300 K": 50, "600 K": 94, "900 K": 84}, "undoped_seebeck_coefficient_by_axis_microvolt_per_K": {"a": {"300 K": -6, "600 K": -4, "900 K": 0}, "c": {"300 K": -28, "600 K": -57, "900 K": -78}}, "undoped_conductivity_over_relaxation_time_1e18_per_ohm_m_s": {"300 K": 83, "600 K": 85, "900 K": 88}, "undoped_conductivity_over_relaxation_time_by_axis_1e18_per_ohm_m_s": {"a": {"300 K": 110, "600 K": 110, "900 K": 110}, "c": {"300 K": 39, "600 K": 43, "900 K": 47}}, "undoped_carriers_of_each_sign_per_cm3": {"300 K": 7.1e+20, "600 K": 7.6e+20, "900 K": 8.6e+20}, "fermi_level_above_the_conduction_band_bottom_eV": {"300 K": [0.1, 0.1, 0.11, 0.17], "600 K": [0.08, 0.08, 0.09, 0.15], "900 K": [0.05, 0.05, 0.06, 0.12]}, "conductivity_mass_in_electron_masses": {"300 K": [1.1, 1.1, 1.1, 1.2], "600 K": [1.2, 1.2, 1.2, 1.3], "900 K": [1.3, 1.3, 1.3, 1.4]}, "seebeck_mass_in_electron_masses": {"300 K": [2.5, 2.5, 2.5, 2.7], "600 K": [2.8, 2.8, 2.8, 3.0], "900 K": [3.0, 3.0, 3.0, 3.1]}, "highest_power_factor_over_relaxation_time_1e10_W_per_m_K2_s": {"300 K": 1.5, "600 K": 5.1, "900 K": 7.4}, "doping_at_that_power_factor_per_cm3": {"300 K": 1e+21, "600 K": 1e+21, "900 K": 1e+21}, "seebeck_coefficient_at_that_power_factor_microvolt_per_K": {"300 K": -13, "600 K": -24, "900 K": -28}, "overlap_of_these_bands_eV": 0.87}, "structure": {"cell": {"a": 4.44, "c": 7.988}, "sites": [["Nd", "2a", 0, 0, 0], ["Au", "2b", "1/3", "2/3", 0.2336], ["Ge", "2b", "1/3", "2/3", 0.7769]], "relaxed_in": "r²SCAN", "starting_structure": "a calculated one from the Materials Project"}, "ground_state": {"method": "r²SCAN", "program": "our DFT code", "energy_above_hull_meV_per_atom": 0, "magnetic_order_without_4f_moments": "none"}, "notes_on_the_results": {"notes": ["The undoped crystal's own electrons and holes change the coefficient by 10 μV/K or more up to 10²¹ per cm³ at 300 K, up to 10²¹ at 600 K and up to 10²¹ at 900 K, and the second set's often at heavier doping and lower temperature too. Those values hang on the overlap, and on giving electrons and holes the same relaxation time. r²SCAN can close a real gap.", "The bands have an overlap of 0.87 eV, against an overlap of 0.81 eV without spin–orbit coupling. A narrow gap or an overlap can change much with the method, and these results with it. The 4f electrons of Nd are held in the core. That leaves out their moments, which would scatter the carriers, and their levels, which may lie in the gap and trap them.", "Within 0.3 eV of their bottom, the conduction bands have minima at M (3 valleys). Valleys with a barrier of under 15 meV between them count as one.", "BoltzTraP2 interpolated the bands from 716 k-points that symmetry leaves distinct, and misses further points in and around the overlap by about 2 meV.", "If the real crystal has a gap, even HSE06 may leave it too narrow or closed, since the structure was relaxed without one, which can move the bonds that set it.", "The undoped values hang on the overlap, and the coefficient above all on the assumption that electrons and holes have the same relaxation time. At 300, 600 and 900 K the two sets disagree even in its sign, so the bands alone don't settle it.", "The highest power factor is sought among the dopings of 10¹⁷ to 10²¹ per cm³ that give the coefficient the carriers' own sign, and leave the Fermi level within 0.5 eV of the overlap. At 300, 600 and 900 K it is still rising at one of those limits. At 300, 600 and 900 K its coefficient is under 100 μV/K in size, so the carriers' own conduction of heat would leave a poor thermoelectric.", "The remaining notes are on the crystal's structure and ground state.", "Learned potentials relaxed some other structures of this formula and put them higher, and DFT didn't calculate them, so one may still be lower."]}, "run_times": {"this_property": ["VASP, r²SCAN single point, 2 runs (6 atoms): 49 s (48 k-points, light settings) and 2.4 min (405 k-points) on 4 vCPUs (AMD EPYC).", "VASP, r²SCAN single point with band energies (6 atoms, 405 k-points, bands at 90 k-points): 1.8 min on 16 vCPUs (AMD EPYC).", "VASP, r²SCAN+SOC single point with band energies, 4 runs (6 atoms, 600 k-points): from 24 min (bands at 36 k-points) to 63 min (bands at 253 k-points) on 16 vCPUs (AMD EPYC), summing to 3.3 h.", "BoltzTraP2, band interpolation and Boltzmann transport (6 atoms, 22 bands, 716 irreducible k-points): 67 s on 4 vCPUs (AMD EPYC).", "BoltzTraP2, band interpolation and search for valleys (6 atoms, 22 bands, 716 irreducible k-points): 49 s on 4 vCPUs (AMD EPYC).", "Together these used 54 vCPU-hours."]}}